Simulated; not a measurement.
{"formula": "NaMgTiCl6", "space_group": "C2/c", "property": "orbital make-up of the electronic states", "method": {"name": "r²SCAN+U (U = 1.4 eV on Ti), with Löwdin's projections of the states", "program": "our DFT code", "known_error": "In our tests on eleven compounds of Cr to Ni, VASP's U, which acts on other orbitals than our DFT code's, gave the d states 1 to 9 points more of the valence edge, in one made the lowest empty state another band's, and moved the d states' centre up by up to 0.4 eV and the anion's p down by up to 0.6 in the five where those were compared, while another choice of orbitals often changes a share by 10 to 60% of itself."}, "notes": ["Our DFT code projects the states on free atoms' orbitals, made orthogonal by Löwdin's method, and our own script averages over energy, so counts and shares are approximate.", "A shell's centre is the mean energy of the middle 80% of its filled states, over all its element's atoms, and its marks are the means around their 10% and 90% points. Its count includes its share of the bonds, so a formally empty shell has one too.", "Energies are from the valence-band top, and states are counted down to −17 eV. A shell may have gaps between its marks, so its centre is a mean and needn't be a level. Weight in a distant band can pull a mark far out, and the centre too.", "The U lowers the filled states of the shell that it acts on and raises the empty ones, so these figures depend on its size.", "The shares of the highest filled and the lowest empty state are means over any states that are degenerate with them. Those within 0.3 eV can differ, since a flatter band nearby can outweigh that state.", "The rest of the states lies in shells that aren't named, such as most elements' outer s, or in no orbital, as between the atoms. Most metals' empty p shells aren't projected on, so their neighbours' counts and shares take in part of that weight.", "The remaining notes are on the crystal's structure and ground state.", "The crystal's structure is within 0.1 Å of space group P-31c.", "In our tests on five chlorides and bromides, the gap in r²SCAN with a U was up to 1.5 eV too narrow.", "r²SCAN+U can choose the wrong magnetic order, or give one to a crystal that really has none.", "A U can give moments to a compound with one d electron that really has none, as it does the metal SrVO₃, and VO₂, whose ions really pair.", "With a U, an order of the d orbitals can distort a crystal far more than it really does."], "caution": "The crystal's structure or ground state is in some doubt; see the notes after the results.", "values": {"filled_shells": {"Ti 3d": {"electrons_per_atom": 2.4, "centre_eV": -2.56, "lower_mark_eV": null, "upper_mark_eV": -0.1}, "Cl 3p": {"electrons_per_atom": 5.6, "centre_eV": -3.09, "lower_mark_eV": -4.5, "upper_mark_eV": -1.9}}, "shares_within_0.3_eV_of_the_valence_band_top_percent": {"Ti 3d": 76, "Cl 3p": 22, "the rest": 2}, "shares_within_0.3_eV_of_the_conduction_band_bottom_percent": {"Ti 3d": 87, "Cl 3p": 10, "the rest": 3}, "shares_of_the_highest_filled_state_percent": {"Ti 3d": 73, "Cl 3p": 26, "the rest": 1}, "shares_of_the_lowest_empty_state_percent": {"Ti 3d": 88, "Cl 3p": 7, "the rest": 5}, "other_spins_edge_below_the_valence_band_top_eV": 1.69, "other_spins_edge_above_the_conduction_band_bottom_eV": 0.65, "top_and_bottom_have_opposite_spins": false}, "structure": {"cell": {"a": 6.39, "b": 10.941, "c": 12.253, "beta": 90.3}, "sites": [["Na", "4a", 0, 0, 0], ["Mg", "4e", 0, 0.3319, 0.25], ["Ti", "4e", 0, 0.6675, 0.25], ["Cl", "8f", 0.1407, 0.4971, 0.8642], ["Cl", "8f", 0.1755, 0.1832, 0.8643], ["Cl", "8f", 0.1838, 0.1764, 0.3634]], "relaxed_in": "r²SCAN+U (U = 1.4 eV on Ti)", "starting_structure": "a calculated one from the Alexandria database"}, "ground_state": {"method": "r²SCAN+U", "program": "our DFT code", "energy_above_hull_meV_per_atom": 0, "magnetic_order": "ferromagnetic", "kind_of_order_is_decided_in_this_method": false}, "notes_on_the_results": {"notes": ["Part of Ti 3d lies far down, among the s bands, which pull its lower mark down to −7.3 eV, so that isn't given as a value.", "The remaining notes are on the crystal's structure and ground state.", "The crystal's relaxation began in space group P-31c with 18 atoms in the primitive cell, and didn't keep that symmetry.", "The magnetic order is undecided, since the lowest states are too close to rank with confidence.", "The electrons with a U may settle in several states, and this is the lowest that a search found in this cell."]}, "run_times": {"this_property": ["Our DFT code, r²SCAN+U single point with density of states (18 atoms, 75 k-points, 500-point k-mesh for the density of states, spin-polarised): 2.1 min on 16 vCPUs (Intel Xeon)."]}}